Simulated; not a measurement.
{"formula": "NpSb3S6", "space_group": "P2_1/m", "property": "electric field gradients and quadrupole couplings", "method": {"name": "r²SCAN+rVV10", "program": "dft", "known_error": "In our tests on 74 crystals, none a known magnet or with a U, 83 quadrupole couplings lay typically 10% from the measured ones, but small ones can be far off, and in four salts with nearly degenerate d orbitals Fe's Mössbauer splittings were mostly 1.6 to 3 times too large."}, "notes": ["The gradients are for atoms at rest. Vzz is the tensor's principal value of largest size. A coupling is the size of eQVzz/h, for the isotope's tabulated quadrupole moment Q (Stone, IAEA, INDC(NDS)-0833, 2021). A site's number counts its element's sites in the structure's order.", "Spin–orbit coupling is left out, which can move the gradients at and beside Np and Sb. In our tests it moved some heavy elements' by next to nothing, and Bi's in Bi₂Se₃ by over half.", "The gradients are those of the magnetic state, whose order, uneven filling of the orbitals or slight distortion can give a site a gradient or an asymmetry that the structure's symmetry forbids. Where it makes a site's atoms differ, the largest is given. An NQR line leaves out the hyperfine field of that order, which would split it.", "The remaining notes are on the crystal's structure and ground state.", "A partly filled 5f shell has several states in r²SCAN, and a calculation can end in one that is up to 0.1 eV per atom above the lowest, with another gap and another ranking of the magnetic orders.", "The ground state's moments on neptunium are the spins alone, without the orbital moments that spin–orbit coupling brings. The real moments on neptunium, and their order, may be quite different, or they may vanish.", "r²SCAN puts the filled 5f levels of neptunium too high and the empty ones too low, so the real gap may be much wider than r²SCAN's.", "The ground state's band edges weren't searched for again with spin–orbit coupling, so its gap with that may be too wide. The ground state's two gaps alone don't show whether spin–orbit coupling has inverted the bands.", "With spin–orbit coupling a gap in r²SCAN+rVV10 is usually too narrow, unless the bands are inverted, so it needn't be nearer the real one than the gap without.", "r²SCAN+rVV10 can choose the wrong magnetic order, or give one to a crystal that really has none."], "caution": "Some of these results are doubtful; see the notes after them.", "values": {"sites": {"Np": {"Vzz_1e21_V_per_m2": null}, "Sb1": {"Vzz_1e21_V_per_m2": -18.4, "asymmetry": 0.48, "Vzz_axis": "at 59° to its shortest bond (to S)", "isotope": "121Sb", "quadrupole_coupling_size_MHz": 242, "highest_NQR_line_MHz": 69.7}, "Sb2": {"Vzz_1e21_V_per_m2": -25.8, "asymmetry": 0.24, "Vzz_axis": "at 35° to its shortest bond (to S)", "isotope": "121Sb", "quadrupole_coupling_size_MHz": 338, "highest_NQR_line_MHz": 100}, "Sb3": {"Vzz_1e21_V_per_m2": -23.6, "asymmetry": 0.15, "Vzz_axis": "at 12° to its shortest bond (to S)", "isotope": "121Sb", "quadrupole_coupling_size_MHz": 309, "highest_NQR_line_MHz": 92.3}, "S1": {"Vzz_1e21_V_per_m2": 5.5, "asymmetry": 0.99, "isotope": "33S", "quadrupole_coupling_size_MHz": 9.24, "highest_NQR_line_MHz": 5.32}, "S2": {"Vzz_1e21_V_per_m2": -13.6, "asymmetry": 0.44, "isotope": "33S", "quadrupole_coupling_size_MHz": 22.8, "highest_NQR_line_MHz": 11.8}, "S3": {"Vzz_1e21_V_per_m2": -13.9, "asymmetry": 0.46, "isotope": "33S", "quadrupole_coupling_size_MHz": 23.3, "highest_NQR_line_MHz": 12.0}, "S4": {"Vzz_1e21_V_per_m2": 10.5, "asymmetry": 0.35, "isotope": "33S", "quadrupole_coupling_size_MHz": 17.7, "highest_NQR_line_MHz": 9.01}, "S5": {"Vzz_1e21_V_per_m2": 10.8, "asymmetry": 0.42, "isotope": "33S", "quadrupole_coupling_size_MHz": 18.1, "highest_NQR_line_MHz": 9.33}, "S6": {"Vzz_1e21_V_per_m2": -4.79, "asymmetry": 0.69, "isotope": "33S", "quadrupole_coupling_size_MHz": 8.03, "highest_NQR_line_MHz": 4.32}}}, "structure": {"cell": {"a": 11.242, "b": 3.85, "c": 11.606, "beta": 98.85}, "sites": [["Np", "2e", 0.1831, 0.25, 0.0245], ["Sb", "2e", 0.3383, 0.25, 0.4112], ["Sb", "2e", 0.5766, 0.25, 0.1645], ["Sb", "2e", 0.9775, 0.25, 0.6994], ["S", "2e", 0.1197, 0.25, 0.4442], ["S", "2e", 0.2751, 0.25, 0.7927], ["S", "2e", 0.6242, 0.25, 0.4463], ["S", "2e", 0.6209, 0.25, 0.9638], ["S", "2e", 0.7913, 0.25, 0.7858], ["S", "2e", 0.9558, 0.25, 0.1167]], "relaxed_in": "r²SCAN+rVV10", "starting_structure": "a calculated one from the Alexandria database"}, "ground_state": {"method": "r²SCAN+rVV10", "program": "dft", "energy_above_hull_meV_per_atom": 14, "magnetic_order": "antiferromagnetic", "kind_of_order_is_decided_in_this_method": false}, "notes_on_the_results": {"notes": ["In 10²¹ V/m², Vzz comes out as +9.75 (asymmetry 0.28) at Np. That isn't given as a value, since the f shell may be partly filled, and this calculation can't be relied on for which of its orbitals are filled.", "By Löwdin's projections, Sb1's p orbital along the axis of Vzz holds 0.90 electrons, and the two across it 0.74 each on average; Sb2's p orbital along the axis of Vzz holds 0.95 electrons, and the two across it 0.73 each on average; Sb3's p orbital along the axis of Vzz holds 0.87 electrons, and the two across it 0.73 each on average. These counts move charge from anions to cations, so they compare only between sites with like neighbours, and to about 0.03 electron. In our tests such counts followed large changes of a gradient, but not always those of about 10%.", "Where the asymmetry is near 1, Vzz's sign and axis say little.", "The remaining notes are on the crystal's structure and ground state.", "The magnetic order is undecided, since the lowest states are too close to rank with confidence.", "The gap depends on the order: in r²SCAN+rVV10 and on the same k-points, another state, with a net moment of 4.0 μB per formula unit, has a gap that is 0.12 eV narrower."]}, "run_times": {"this_property": ["r²SCAN+rVV10 single point with electric field gradients (40 atoms, 48 k-points, spin-polarised): 4.7 min on 16 vCPUs (Intel Xeon).", "r²SCAN+rVV10 single point (40 atoms, 48 k-points, spin-polarised): 2.2 min on 16 vCPUs (AMD EPYC).", "Together these used 1.8 vCPU-hours."]}}